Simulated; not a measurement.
{"formula": "NaBe4SbO7", "space_group": "P6_3mc", "property": "infrared spectrum", "method": {"name": "r²SCAN, from the harmonic vibrations at Γ and the Born charges", "program": "dft", "known_error": "In our tests of r²SCAN on 200 measured infrared and Raman lines of 41 crystals, half of the frequencies were within 1.6% and nine in ten within 7%, soft ones worst, but no intensity was compared with a measurement."}, "notes": ["By symmetry, the optical modes are 13E2, seen in Raman spectra alone; 9A1 + 12E1, seen in both Raman and infrared spectra; and 3A2 + 10B1 + 3B2, seen in neither.", "Only a few kinds of bond are examined in naming a mode's motion, so it may also stretch others.", "The lines are at their harmonic, transverse frequencies. Stability away from Γ wasn't calculated. Intensities are areas, averaged over directions and for a mole of the formula as it's written. A relative one has the largest as 100, and is null where symmetry forbids the line. Brackets give the direction of the field that is absorbed. Only the main shares of the kinetic energy are given.", "The values leave out spin–orbit coupling.", "The remaining notes are on the crystal's structure and ground state.", "The gap in r²SCAN is typically 20 to 30% too narrow, by our tests."], "structure": {"cell": {"a": 5.434, "c": 8.86}, "sites": [["Na", "2b", "1/3", "2/3", 0], ["Be", "2a", 0, 0, 0.0646], ["Be", "6c", 0.1657, 0.8343, 0.3125], ["Sb", "2b", "1/3", "2/3", 0.6254], ["O", "2a", 0, 0, 0.2504], ["O", "6c", 0.1614, 0.8386, 0.4972], ["O", "6c", 0.4954, 0.5046, 0.2544]], "relaxed_in": "r²SCAN", "starting_structure": "a measured one from the Crystallography Open Database"}, "values": {"infrared_active_lines": 21, "strongest_line_cm-1": 729, "its_intensity_km_per_mol": 4361, "total_intensity_km_per_mol": 10331, "highest_polar_longitudinal_frequency_cm-1": 1005, "lines": [{"frequency_cm-1": 110, "symmetry": "E2", "relative_intensity": null, "raman_active": true, "kinetic_energy": "Sb 37%, O 37%, Na 21%"}, {"frequency_cm-1": 133, "symmetry": "E2", "relative_intensity": null, "raman_active": true, "kinetic_energy": "Na 76%, O 18%"}, {"frequency_cm-1": 135, "symmetry": "E1 (⊥ c)", "relative_intensity": 5, "raman_active": true, "kinetic_energy": "Na 91%"}, {"frequency_cm-1": 137, "symmetry": "A1 (∥ c)", "relative_intensity": 3, "raman_active": true, "kinetic_energy": "Na 90%"}, {"frequency_cm-1": 139, "symmetry": "B2", "relative_intensity": null, "raman_active": false, "kinetic_energy": "O 96%"}, {"frequency_cm-1": 145, "symmetry": "B1", "relative_intensity": null, "raman_active": false, "kinetic_energy": "Na 90%"}, {"frequency_cm-1": 170, "symmetry": "E1 (⊥ c)", "relative_intensity": 0, "raman_active": true, "kinetic_energy": "O 97%"}, {"frequency_cm-1": 192, "symmetry": "A2", "relative_intensity": null, "raman_active": false, "kinetic_energy": "O 98%"}, {"frequency_cm-1": 208, "symmetry": "E2", "relative_intensity": null, "raman_active": true, "kinetic_energy": "O 60%, Sb 29%"}, {"frequency_cm-1": 230, "symmetry": "B1", "relative_intensity": null, "raman_active": false, "kinetic_energy": "Sb 73%, O 16%"}, {"frequency_cm-1": 294, "symmetry": "E1 (⊥ c)", "relative_intensity": 8, "raman_active": true, "kinetic_energy": "Sb 43%, O 40%, Be 17%"}, {"frequency_cm-1": 311, "symmetry": "E2", "relative_intensity": null, "raman_active": true, "kinetic_energy": "O 81%"}, {"frequency_cm-1": 333, "symmetry": "A1 (∥ c)", "relative_intensity": 7, "raman_active": true, "kinetic_energy": "Sb 50%, O 39%"}, {"frequency_cm-1": 346, "symmetry": "E2", "relative_intensity": null, "raman_active": true, "kinetic_energy": "O 67%, Be 20%"}, {"frequency_cm-1": 370, "symmetry": "B1", "relative_intensity": null, "raman_active": false, "kinetic_energy": "O 80%"}, {"frequency_cm-1": 394, "symmetry": "E1 (⊥ c)", "relative_intensity": 8, "raman_active": true, "kinetic_energy": "O 86%"}, {"frequency_cm-1": 403, "symmetry": "A2", "relative_intensity": null, "raman_active": false, "kinetic_energy": "O 64%, Be 36%"}, {"frequency_cm-1": 414, "symmetry": "B2", "relative_intensity": null, "raman_active": false, "kinetic_energy": "O 66%, Be 34%"}, {"frequency_cm-1": 421, "symmetry": "E2", "relative_intensity": null, "raman_active": true, "kinetic_energy": "O 72%, Be 27%"}, {"frequency_cm-1": 424, "symmetry": "A1 (∥ c)", "relative_intensity": 1, "raman_active": true, "kinetic_energy": "O 85%"}, {"frequency_cm-1": 433, "symmetry": "B1", "relative_intensity": null, "raman_active": false, "kinetic_energy": "O 66%, Be 34%"}, {"frequency_cm-1": 467, "symmetry": "E1 (⊥ c)", "relative_intensity": 0, "raman_active": true, "kinetic_energy": "O 74%, Be 25%"}, {"frequency_cm-1": 534, "symmetry": "B1", "relative_intensity": null, "raman_active": false, "kinetic_energy": "O 75%, Be 23%"}, {"frequency_cm-1": 575, "symmetry": "E1 (⊥ c)", "relative_intensity": 2, "raman_active": true, "kinetic_energy": "O 61%, Be 37%"}, {"frequency_cm-1": 593, "symmetry": "E2", "relative_intensity": null, "raman_active": true, "kinetic_energy": "O 89%"}, {"frequency_cm-1": 616, "symmetry": "E2", "relative_intensity": null, "raman_active": true, "kinetic_energy": "O 86%"}, {"frequency_cm-1": 636, "symmetry": "E1 (⊥ c)", "relative_intensity": 3, "raman_active": true, "kinetic_energy": "O 81%"}, {"frequency_cm-1": 644, "symmetry": "A1 (∥ c)", "relative_intensity": 0, "raman_active": true, "kinetic_energy": "O 93%"}, {"frequency_cm-1": 664, "symmetry": "E1 (⊥ c)", "relative_intensity": 0, "raman_active": true, "kinetic_energy": "O 84%", "motion": "stretches Be–O"}, {"frequency_cm-1": 678, "symmetry": "E2", "relative_intensity": null, "raman_active": true, "kinetic_energy": "Be 61%, O 38%", "motion": "stretches Be–O"}, {"frequency_cm-1": 679, "symmetry": "A2", "relative_intensity": null, "raman_active": false, "kinetic_energy": "Be 62%, O 38%", "motion": "stretches Be–O"}, {"frequency_cm-1": 681, "symmetry": "B2", "relative_intensity": null, "raman_active": false, "kinetic_energy": "Be 61%, O 39%", "motion": "stretches Be–O"}, {"frequency_cm-1": 700, "symmetry": "E1 (⊥ c)", "relative_intensity": 0, "raman_active": true, "kinetic_energy": "Be 68%, O 32%", "motion": "stretches Be–O"}, {"frequency_cm-1": 711, "symmetry": "A1 (∥ c)", "relative_intensity": 38, "raman_active": true, "kinetic_energy": "O 68%, Be 28%", "motion": "stretches Be–O"}, {"frequency_cm-1": 712, "symmetry": "E2", "relative_intensity": null, "raman_active": true, "kinetic_energy": "O 51%, Be 48%", "motion": "stretches Be–O"}, {"frequency_cm-1": 715, "symmetry": "B1", "relative_intensity": null, "raman_active": false, "kinetic_energy": "O 71%, Be 27%", "motion": "stretches Be–O"}, {"frequency_cm-1": 729, "symmetry": "E1 (⊥ c)", "relative_intensity": 100, "raman_active": true, "kinetic_energy": "Be 59%, O 41%", "motion": "stretches Be–O"}, {"frequency_cm-1": 735, "symmetry": "E2", "relative_intensity": null, "raman_active": true, "kinetic_energy": "O 60%, Be 39%", "motion": "stretches Be–O"}, {"frequency_cm-1": 745, "symmetry": "A1 (∥ c)", "relative_intensity": 23, "raman_active": true, "kinetic_energy": "Be 53%, O 46%", "motion": "stretches Be–O"}, {"frequency_cm-1": 749, "symmetry": "E1 (⊥ c)", "relative_intensity": 8, "raman_active": true, "kinetic_energy": "Be 71%, O 29%", "motion": "stretches Be–O"}, {"frequency_cm-1": 770, "symmetry": "A1 (∥ c)", "relative_intensity": 2, "raman_active": true, "kinetic_energy": "O 51%, Be 48%", "motion": "stretches Be–O"}, {"frequency_cm-1": 775, "symmetry": "E2", "relative_intensity": null, "raman_active": true, "kinetic_energy": "Be 89%", "motion": "stretches Be–O"}, {"frequency_cm-1": 777, "symmetry": "B1", "relative_intensity": null, "raman_active": false, "kinetic_energy": "O 96%"}, {"frequency_cm-1": 782, "symmetry": "E2", "relative_intensity": null, "raman_active": true, "kinetic_energy": "Be 69%, O 31%", "motion": "stretches Be–O"}, {"frequency_cm-1": 797, "symmetry": "A1 (∥ c)", "relative_intensity": 5, "raman_active": true, "kinetic_energy": "O 50%, Be 49%", "motion": "stretches Be–O"}, {"frequency_cm-1": 809, "symmetry": "E1 (⊥ c)", "relative_intensity": 22, "raman_active": true, "kinetic_energy": "Be 69%, O 30%", "motion": "stretches Be–O"}, {"frequency_cm-1": 835, "symmetry": "B1", "relative_intensity": null, "raman_active": false, "kinetic_energy": "Be 54%, O 41%", "motion": "stretches Be–O"}, {"frequency_cm-1": 912, "symmetry": "A1 (∥ c)", "relative_intensity": 0, "raman_active": true, "kinetic_energy": "Be 78%, O 22%", "motion": "stretches Be–O"}, {"frequency_cm-1": 946, "symmetry": "B1", "relative_intensity": null, "raman_active": false, "kinetic_energy": "Be 78%, O 22%", "motion": "stretches Be–O"}, {"frequency_cm-1": 987, "symmetry": "B1", "relative_intensity": null, "raman_active": false, "kinetic_energy": "Be 68%, O 32%", "motion": "stretches Be–O"}]}, "ground_state": {"method": "r²SCAN", "program": "dft", "energy_above_hull_meV_per_atom": 0, "magnetic_order": "none"}, "notes_on_the_results": {"notes": ["The Born charges, as means over directions and each element's atoms, are 1.14 for Na, 1.91 for Be, 4.53 for Sb and −1.90 for O. A line's dipole needn't follow from the mean Born charges, since their principal values run from −2.43 to −1.27 for O."]}, "run_times": {"this_property": ["r²SCAN DFPT Γ-point phonons, permittivity and Born charges with their ground state (26 atoms, 75 k-points, further k-points of its own for the field's response): 66 s on 16 vCPUs (Intel Xeon)."]}}